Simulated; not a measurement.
{"subject": "a clean grain boundary", "material": "Al (fcc)", "boundary": "Σ5 (001) twist boundary", "method": "Plane-wave PAW DFT in our DFT code, at 0 K, without vibrations or spin–orbit coupling. The cell is a periodic bicrystal of 75 atoms, with two equivalent boundaries about 15 Å apart. r²SCAN relaxed its atoms (to 0.01 eV/Å, from a shaken start in place of the program's test for saddles) and its third vector, with the other two held at r²SCAN's bulk lattice. The boundary's energy is the bicrystal's excess over the perfect crystal, on the same k-points in the plane. The work of separation is the energy to part one boundary into two faces in the same repeat, so it has no plastic work and no larger reconstruction. The faces are as the cut leaves them, and may keep part of the boundary. r²SCAN relaxed the faces on a coarser mesh, and their energy is on the bicrystal's. The values in PBEsol and RPBE are single points on r²SCAN's structures, scaled evenly to each method's own bulk volume. The bicrystal's mesh has 98 k-points, a Gaussian smearing of 0.15 eV is extrapolated to none, and the smooth cutoff's middle is 450 eV in r²SCAN, 450 eV in PBEsol and 450 eV in RPBE. The search for lower electronic states was on for these energies.", "search": "Potentials only proposed the structures. 1,815 trials, many with annealing, varied the grains' slide and the boundary's number of atoms, in repeats of up to 2 coincidence cells. Most ran on the learned potential NEP89, and the learned potential PET-MAD ranked the best. The first two searches, which were independent, ended on the same energy. r²SCAN relaxed 4 candidates, and this is the lowest that ended soundly, or the simplest within 0.003 J/m² plus 0.7% of it. The cut is the weakest that the potential found among 57 flat and wavy ones.", "lab_check": "This sort missed its lab check, of clean boundaries in metals. The median of three of our higher-energy boundaries stood for a polycrystal. The energies were measured hot, and ours are at 0 K. Works of separation are unchecked.", "our_tests": "These are of samples from all our crystals. Of 62 boundaries searched again, about three times as long and from other seeds, 4 fell by 3 to 5% in energy and no other by over 1%. In 30, grains 1.7 times as thick changed the energy by 1.3% on average (at most 6.5%), and the excess volume by 0.03 Å (10% of its mean). Relaxing 13 again, with no symmetry and the program's own tolerances and test for saddles, left 12 within 0.5%, while one grain of the other transformed. On six, VASP's r²SCAN was within 3% of our DFT code's in the work of separation, and in the energy within 4%, or 0.003 J/m² for a twin of 0.02.", "geometry": {"disorientation_deg": 36.9, "lower_grain's_directions": {"x": "[310]", "y": "[-130]"}, "r²SCAN_lattice_constants_A": [3.995, 3.995, 3.995], "in_series": ["twist on (001), at 36.9° (the twist angle)"]}, "boundary_energy_J_m2": {"r²SCAN": 0.483, "PBEsol": 0.409, "RPBE": 0.354}, "work_of_separation_J_m2": {"r²SCAN": 1.65, "PBEsol": 1.76, "RPBE": 1.36}, "agreement": "The methods agree on the sign of the boundary's energy, and span 27% of r²SCAN's value. The methods agree on the sign of the work of separation, and span 24% of r²SCAN's value.", "r²SCAN_form": {"about": "A bond joins atoms within 3.41 Å. An atom is disturbed if its nearest shells, of twelve or more atoms, lie, as a root mean square, over a tenth of the shortest bond from their places in either grain. A hole's radius is the distance from its middle to the nearest nucleus. Counts are for one boundary.", "excess_volume_A3_per_A2": 0.28, "repeat_in_coincidence_cells": 1, "repeat's_area_A2": 39.9, "the_boundary's_plane_is": "no mirror or glide plane", "disturbed_atoms_per_nm2": 25.1, "net_bonds_missing_per_nm2": 20.1, "bonds_cut_in_separation_per_nm2": 30.1, "shortest_distances_A": {"bicrystal": {"Al–Al": 2.61}, "bulk": {"Al–Al": 2.82}}, "roomiest_hole's_radius_A": {"bicrystal": 2.11, "bulk": 2.0}}, "r²SCAN_sites": {"about": "The 2 most disturbed of the boundary's unlike sites, and then the bulk's.", "columns": ["element", "height_over_the_boundary_A", "in_each_repeat", "bonds", "shortest_bond_A", "mean_bond_A", "voronoi_volume_A3"], "rows": [["Al", 0.92, 2, 12, 2.88, 2.91, 17.9], ["Al", 1.22, 8, 10, 2.62, 2.79, 16.9], ["Al", "bulk", null, 12, 2.82, 2.82, 15.9]]}, "r²SCAN_other_forms": [{"repeat_in_coincidence_cells": 2, "boundary_energy_J_m2": 0.523, "excess_volume_A3_per_A2": 0.31}], "r²SCAN_structure": {"about": "The relaxed bicrystal, in Cartesian Å. One boundary lies at z = 15.26, and the other at about -1.", "cell": [[6.316, 0.0, 0.0], [0.0, 6.316, 0.0], [0.575, -1.768, 30.527]], "atoms": ["Al 0.30 0.97 0.21", "Al 5.33 3.44 0.22", "Al 4.14 6.01 0.22", "Al 2.87 2.16 0.22", "Al 0.95 2.86 2.13", "Al 6.03 5.35 2.13", "Al 2.21 0.28 2.13", "Al 3.45 4.10 2.13", "Al 4.74 1.57 2.21", "Al 2.83 2.20 4.14", "Al 5.36 3.48 4.14", "Al 4.11 5.99 4.14", "Al 0.33 0.95 4.14", "Al 1.58 4.73 4.14", "Al 4.74 1.58 6.13", "Al 3.47 4.10 6.14", "Al 0.94 2.84 6.14", "Al 2.21 0.31 6.14", "Al 6.00 5.37 6.14", "Al 5.37 3.47 8.13", "Al 4.10 -0.31 8.13", "Al 2.84 2.22 8.13", "Al 0.32 0.95 8.13", "Al 1.58 4.74 8.13", "Al 4.74 1.59 10.12", "Al 5.99 5.37 10.12", "Al 2.21 0.33 10.13", "Al 0.95 2.84 10.13", "Al 3.48 4.12 10.13", "Al 1.57 4.75 12.06", "Al 2.87 2.22 12.14", "Al 4.11 -0.28 12.14", "Al 5.36 3.46 12.14", "Al 0.29 0.96 12.14", "Al 3.45 4.16 14.04", "Al 2.17 0.31 14.04", "Al 0.99 2.87 14.05", "Al 6.01 5.35 14.05", "Al 4.73 1.60 14.35", "Al 1.56 4.78 16.18", "Al 2.84 1.04 16.47", "Al 5.31 -0.25 16.48", "Al 4.12 3.51 16.48", "Al 6.59 2.23 16.48", "Al 3.42 -0.90 18.39", "Al 0.93 0.34 18.39", "Al 2.18 2.92 18.39", "Al 6.00 4.17 18.39", "Al 4.71 1.63 18.47", "Al 5.34 -0.27 20.40", "Al 4.08 3.54 20.40", "Al 6.61 2.27 20.40", "Al 2.80 1.01 20.40", "Al 1.55 4.80 20.40", "Al 4.70 1.64 22.39", "Al 3.45 -0.88 22.40", "Al 5.98 4.16 22.40", "Al 0.91 0.38 22.40", "Al 2.19 2.91 22.40", "Al 5.34 -0.25 24.39", "Al 4.09 3.54 24.39", "Al 2.81 1.01 24.39", "Al 6.59 2.28 24.39", "Al 1.55 4.81 24.39", "Al 2.18 2.91 26.33", "Al 0.89 0.38 26.40", "Al 4.71 1.62 26.40", "Al 5.96 4.20 26.41", "Al 3.47 -0.87 26.41", "Al 6.62 2.32 28.31", "Al 2.77 1.04 28.31", "Al 1.58 -1.52 28.32", "Al 4.05 3.51 28.32", "Al 5.33 -0.23 28.61", "Al 2.16 2.95 30.45"]}, "run_times": ["search for the boundary's low forms, on the learned potential NEP89 (in LAMMPS) and the learned potential PET-MAD, 2 runs: 480 to 543 s each on 16 vCPUs (AMD EPYC).", "r²SCAN relaxation of the bulk, in our DFT code (1 atoms): 8 s on 16 vCPUs (AMD EPYC).", "r²SCAN relaxation of one form of the boundary, with single points of it and of the perfect crystal, in our DFT code, 3 runs (75 atoms): 77 to 95 s each on 16 vCPUs (AMD EPYC).", "r²SCAN relaxation of one form of the boundary, with single points of it and of the perfect crystal, in our DFT code (160 atoms): 164 s on 32 vCPUs (AMD EPYC).", "search for the boundary's lowest vacancy and self-interstitial, on the search's potentials (150 atoms): 98 s on 16 vCPUs (AMD EPYC).", "r²SCAN relaxation of the boundary's supercell, in our DFT code, 3 runs (148 to 150 atoms): 15 to 18 s each on 16 vCPUs (AMD EPYC).", "search for the weakest cut, on the learned potential PET-MAD (75 atoms): 81 s on 16 vCPUs (AMD EPYC).", "r²SCAN relaxation and single point of the cleaved cell, in our DFT code (75 atoms): 96 s on 16 vCPUs (AMD EPYC).", "r²SCAN single points of the bicrystal and the perfect crystal, in our DFT code (75 atoms): 140 s on 16 vCPUs (AMD EPYC).", "PBEsol relaxation of the bulk, in our DFT code (1 atoms): 8 s on 16 vCPUs (AMD EPYC).", "PBEsol single points of the bicrystal and the perfect crystal, in our DFT code (75 atoms): 81 s on 16 vCPUs (AMD EPYC).", "PBEsol single point of the cleaved cell, in our DFT code (75 atoms): 58 s on 16 vCPUs (AMD EPYC).", "RPBE relaxation of the bulk, in our DFT code (1 atoms): 9 s on 16 vCPUs (AMD EPYC).", "RPBE single points of the bicrystal and the perfect crystal, in our DFT code (75 atoms): 87 s on 16 vCPUs (AMD EPYC).", "RPBE single point of the cleaved cell, in our DFT code (75 atoms): 65 s on 16 vCPUs (AMD EPYC).", "r²SCAN single points of the bicrystal and the perfect crystal, in our DFT code (160 atoms): 240 s on 32 vCPUs (AMD EPYC)."]}